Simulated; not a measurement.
{"formula": "LuYO3", "space_group": "Pnma", "property": "phonon spectrum", "method": {"name": "harmonic phonons by finite displacements in r²SCAN", "program": "Our DFT code for the forces and phonopy 4.13 for the interpolation, with our own scripts for the force constants and sums", "known_error": "In our tests of r²SCAN, 11 of 136 crystals with a measured structure had an imaginary mode, and in 7 crystals whose lowest mode was at 20i to 73i cm⁻¹, VASP's lay within 9 cm⁻¹ of it."}, "notes": ["The force constants are from frozen waves at 8 distinct wavevectors, on a superlattice that is at least 11 Å across.", "The LO–TO splitting is from Born charges and ε∞ found by perturbation theory in our DFT code with r²SCAN.", "The zone's boundary is listed only where a wave doubles the cell.", "The dispersion's lines are in the reciprocal axes of the conventional cell, and run from Γ up to the wave that doubles the primitive cell. A point with * is interpolated, which is least sure for the lowest branches, and can make a real mode imaginary. At ζ = 0 the longitudinal modes have their shift for that direction.", "A negative frequency is an imaginary one.", "Wavevectors q are in the reciprocal axes of the conventional cell.", "The remaining notes are on the crystal's structure and ground state.", "The gap in r²SCAN is typically 20 to 30% too narrow, by our tests."], "caution": "Some of these results are doubtful; see the notes after them.", "values": {"has_imaginary_modes": true, "most_imaginary_frequency_cm-1": -63, "most_imaginary_at": "q = (1/2, 0, 1/2)", "highest_frequency_cm-1": 657, "optical_frequencies_at_gamma_cm-1": [-60, 45, 70, 89, 98, 100, 105, 111, 120, 138, 139, 148, 148, 148, 149, 150, 157, 162, 183, 204, 204, 210, 213, 216, 261, 266, 274, 287, 289, 301, 304, 340, 352, 353, 354, 388, 391, 396, 400, 427, 429, 434, 456, 460, 461, 476, 483, 494, 503, 518, 523, 538, 540, 544, 578, 647, 657], "frequencies_at_zone_boundary_cm-1": {"q = (1/2, 0, 1/2)": [-63, -63, 71, 71, 89, 89, 104, 104, 105, 105, 119, 119, 126, 126, 150, 150, 160, 160, 161, 161, 182, 182, 196, 196, 217, 217, 241, 241, 266, 266, 299, 299, 330, 330, 338, 338, 351, 351, 406, 406, 416, 416, 426, 426, 433, 433, 466, 466, 478, 478, 479, 479, 527, 527, 540, 540, 625, 625, 650, 650], "q = (0, 0, 1/2)": [-40, -40, 64, 64, 75, 75, 85, 85, 86, 86, 113, 113, 140, 140, 144, 144, 155, 155, 182, 182, 186, 186, 190, 190, 218, 218, 230, 230, 256, 256, 280, 280, 315, 315, 364, 364, 366, 366, 388, 388, 407, 407, 425, 425, 432, 432, 467, 467, 494, 494, 496, 496, 532, 532, 558, 558, 623, 623, 641, 641], "q = (1/2, 0, 0)": [29, 29, 68, 68, 80, 80, 86, 86, 101, 101, 118, 118, 136, 136, 140, 140, 149, 149, 171, 171, 184, 184, 206, 206, 225, 225, 233, 233, 260, 260, 295, 295, 321, 321, 335, 335, 358, 358, 392, 392, 413, 413, 439, 439, 444, 444, 461, 461, 503, 503, 510, 510, 527, 527, 536, 536, 614, 614, 656, 656], "q = (0, 1/2, 1/2)": [44, 44, 59, 59, 85, 85, 96, 96, 98, 98, 112, 112, 119, 119, 138, 138, 149, 149, 170, 170, 199, 199, 200, 200, 208, 208, 238, 238, 249, 249, 278, 278, 314, 314, 352, 352, 386, 386, 392, 392, 418, 418, 420, 420, 428, 428, 468, 468, 494, 494, 496, 496, 530, 530, 557, 557, 630, 630, 632, 632], "q = (1/2, 1/2, 0)": [48, 48, 48, 48, 86, 86, 86, 86, 108, 108, 108, 108, 143, 143, 143, 143, 170, 170, 170, 170, 195, 195, 195, 195, 219, 219, 219, 219, 279, 279, 279, 279, 320, 320, 320, 320, 404, 404, 404, 404, 414, 414, 414, 414, 449, 449, 449, 449, 510, 510, 510, 510, 526, 526, 526, 526, 634, 634, 634, 634], "q = (0, 1/2, 0)": [55, 55, 61, 61, 62, 62, 91, 91, 103, 103, 114, 114, 133, 133, 142, 142, 153, 153, 169, 169, 185, 185, 187, 187, 216, 216, 250, 250, 270, 270, 288, 288, 295, 295, 341, 341, 387, 387, 396, 396, 418, 418, 419, 419, 451, 451, 472, 472, 502, 502, 504, 504, 532, 532, 538, 538, 575, 575, 652, 652], "q = (1/2, 1/2, 1/2)": [76, 76, 76, 76, 91, 91, 91, 91, 114, 114, 114, 114, 124, 124, 124, 124, 155, 155, 155, 155, 191, 191, 191, 191, 230, 230, 230, 230, 284, 284, 284, 284, 328, 328, 328, 328, 395, 395, 395, 395, 409, 409, 409, 409, 456, 456, 456, 456, 479, 479, 479, 479, 530, 530, 530, 530, 638, 638, 638, 638]}, "dispersion_cm-1": {"(ζ, 0, 0)": {"ζ = 0": [-60, 0, 0, 0, 45, 80, 89, 98, 100, 105, 111, 120, 138, 139, 147, 148, 149, 150, 152, 157, 167, 183, 204, 204, 210, 216, 230, 266, 274, 287, 289, 301, 304, 326, 340, 352, 353, 354, 388, 391, 400, 427, 429, 434, 447, 456, 460, 461, 476, 494, 503, 508, 523, 538, 540, 544, 578, 647, 657, 657], "ζ = 1/4*": [38, 41, 46, 52, 73, 78, 78, 90, 102, 102, 109, 116, 126, 130, 138, 144, 148, 154, 163, 175, 176, 181, 203, 205, 216, 231, 232, 254, 256, 278, 295, 299, 304, 328, 334, 347, 355, 357, 390, 391, 407, 415, 435, 440, 447, 448, 459, 463, 489, 499, 503, 514, 519, 534, 537, 543, 586, 639, 656, 657], "ζ = 1/2": [29, 29, 68, 68, 80, 80, 86, 86, 101, 101, 118, 118, 136, 136, 140, 140, 149, 149, 171, 171, 184, 184, 206, 206, 225, 225, 233, 233, 260, 260, 295, 295, 321, 321, 335, 335, 358, 358, 392, 392, 413, 413, 439, 439, 444, 444, 461, 461, 503, 503, 510, 510, 527, 527, 536, 536, 614, 614, 656, 656]}, "(0, ζ, 0)": {"ζ = 0": [0, 0, 0, 45, 70, 89, 89, 98, 100, 105, 119, 120, 138, 139, 147, 148, 149, 150, 157, 162, 179, 183, 204, 204, 210, 213, 234, 261, 266, 274, 287, 289, 301, 304, 340, 352, 354, 388, 391, 396, 400, 427, 428, 434, 456, 460, 461, 476, 483, 494, 503, 518, 523, 538, 540, 544, 571, 578, 647, 657], "ζ = 1/4*": [31, 33, 47, 54, 61, 82, 91, 92, 105, 107, 107, 118, 135, 144, 145, 150, 151, 156, 157, 163, 168, 185, 193, 203, 215, 226, 226, 264, 266, 268, 287, 290, 296, 301, 340, 347, 366, 389, 398, 399, 406, 412, 428, 431, 454, 456, 464, 480, 486, 498, 504, 514, 526, 536, 539, 542, 572, 577, 648, 655], "ζ = 1/2": [55, 55, 61, 61, 62, 62, 91, 91, 103, 103, 114, 114, 133, 133, 142, 142, 153, 153, 169, 169, 185, 185, 187, 187, 216, 216, 250, 250, 270, 270, 288, 288, 295, 295, 341, 341, 387, 387, 396, 396, 418, 418, 419, 419, 451, 451, 472, 472, 502, 502, 504, 504, 532, 532, 538, 538, 575, 575, 652, 652]}, "(0, 0, ζ)": {"ζ = 0": [-60, 0, 0, 0, 45, 70, 89, 100, 103, 105, 111, 120, 139, 142, 147, 148, 148, 149, 150, 162, 176, 183, 204, 204, 213, 216, 247, 261, 266, 287, 289, 301, 303, 304, 352, 352, 353, 354, 388, 391, 396, 427, 429, 434, 456, 460, 461, 476, 483, 488, 503, 518, 523, 525, 538, 540, 578, 637, 647, 657], "ζ = 1/4*": [-56, 43, 44, 50, 78, 81, 82, 89, 97, 99, 101, 107, 123, 128, 146, 150, 152, 157, 158, 177, 183, 184, 197, 207, 217, 224, 239, 249, 251, 273, 279, 287, 311, 317, 357, 358, 359, 361, 384, 404, 405, 409, 417, 435, 441, 447, 456, 470, 485, 488, 511, 516, 527, 530, 542, 549, 595, 638, 642, 651], "ζ = 1/2": [-40, -40, 64, 64, 75, 75, 85, 85, 86, 86, 113, 113, 140, 140, 144, 144, 155, 155, 182, 182, 186, 186, 190, 190, 218, 218, 230, 230, 256, 256, 280, 280, 315, 315, 364, 364, 366, 366, 388, 388, 407, 407, 425, 425, 432, 432, 467, 467, 494, 494, 496, 496, 532, 532, 558, 558, 623, 623, 641, 641]}}, "density_of_states": {"bin_width_cm-1": 40, "percent_of_modes": [2, 6, 11, 11, 8, 8, 4, 6, 4, 5, 9, 6, 6, 7, 1, 3, 3], "percent_imaginary": 0.8}, "mean_frequency_cm-1": null, "zero_point_energy_meV_per_atom": null, "vibrational_entropy_J_per_K_mol_atoms": null, "isochoric_heat_capacity_J_per_K_mol_atoms": null}, "structure": {"cell": {"a": 5.854, "b": 8.254, "c": 5.576}, "sites": [["Lu", "4a", 0, 0, 0], ["Y", "4c", 0.0571, 0.25, 0.4789], ["O", "4c", 0.4251, 0.25, 0.6464], ["O", "8d", 0.1904, 0.578, 0.6867]], "relaxed_in": "r²SCAN", "starting_structure": "a calculated one from the Alexandria database"}, "ground_state": {"method": "r²SCAN", "program": "our DFT code", "energy_above_hull_meV_per_atom": 74, "magnetic_order": "none"}, "notes_on_the_results": {"notes": ["There are imaginary modes at 3 of the 8 wavevectors that were calculated. The lowest calculated mode is 63i cm⁻¹ at q = (1/2, 0, 1/2). It has 45% of its kinetic energy on Y, 37% on O and 19% on Lu, and moves the atoms mostly along b. O moves furthest. So the crystal would distort at 0 K, unless zero-point motion prevents it. Heat can make such a structure stable, which harmonic phonons can't show.", "The optical frequencies at Γ are without the shift of the longitudinal modes, which takes none above the highest.", "The sums over the modes don't count as values, since they need every mode to be real. With every imaginary mode, which is 0.8% of all, taken as a real one of the same size, the sums over the zone give a mean frequency of 299 cm⁻¹, a zero-point energy of 55.6 meV per atom, and at 298 K an entropy of 24.1 and a heat capacity of 20.4 J/(K·mol of atoms). The lowest gap in the spectrum runs from 558 to 571 cm⁻¹.", "The remaining notes are on the crystal's structure and ground state.", "Another structure of this formula, one built by analogy with a form of TmYO₃, in space group C2, lies 72 meV per atom below the crystal."]}, "run_times": {"this_property": ["Our DFT code, r²SCAN single point, 21 runs (20 atoms, 32 k-points): 22 to 33 s each on 4 vCPUs (Intel Xeon), summing to 10 min.", "Our DFT code, r²SCAN single point, 60 runs (40 atoms, 16 k-points): 8 to 39 s each on 16 vCPUs, summing to 23 min.", "Our DFT code, r²SCAN DFPT permittivity and Born charges with their ground state (20 atoms, 36 k-points, further k-points of its own for the field's response): 30 s on 16 vCPUs (Intel Xeon).", "phonopy, phonon spectrum and thermal properties from given force constants (20 atoms): 8 s on 4 vCPUs (Intel Xeon).", "phonopy, phonon density of states from given force constants (20 atoms): 2 s on 4 vCPUs (Intel Xeon).", "phonopy, phonon dispersion from given force constants (20 atoms): 2 s on 4 vCPUs (Intel Xeon).", "Together these used 6.9 vCPU-hours."]}}